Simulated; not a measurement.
{"formula": "Sc2Ti3Ge4", "space_group": "P2_1/c", "property": "plasma frequency and Fermi velocity", "method": {"name": "r²SCAN", "program": "The DFT code and BoltzTraP2 26.3.1", "known_error": "In our tests on 28 metals, its plasma frequencies missed the measured ones by 13% in the median and were mostly too high, most of all in the magnets Fe and FeSn, at 1.7 and 2.6 times the measured."}, "notes": ["BoltzTraP2 interpolated the bands from 1442 irreducible k-points. The sums over the Fermi surface are at 300 K, without spin–orbit coupling. The plasma frequency is Drude's, unscreened. All electrons are taken to have one mean free path λ, which isn't calculated. Correlations that make electrons heavier are left out.", "These are the figures of the magnetic order that is given, and can change much with that order."], "caution": "The crystal's structure or ground state is in some doubt; see the notes after the results.", "values": {"plasma_frequency_eV": 2.36, "rms_fermi_velocity_1e5_m_per_s": 2.4, "resistivity_times_mean_free_path_1e-16_ohm_m2": 22.5, "lowest_plasma_frequency_eV": 2.15, "highest_plasma_frequency_eV": 2.57, "resistivity_times_mean_free_path_along_best_axis_1e-16_ohm_m2": 19.7, "resistivity_times_mean_free_path_along_worst_axis_1e-16_ohm_m2": 26.2, "spin_polarisation_of_current_percent": 19}, "structure": {"cell": {"a": 6.981, "b": 6.984, "c": 6.785, "beta": 109.83}, "sites": [["Sc", "4e", 0.3106, 0.1733, 0.44], ["Ti", "2a", 0, 0, 0], ["Ti", "4e", 0.2476, 0.6748, 0.2543], ["Ge", "4e", 0.0113, 0.1328, 0.6375], ["Ge", "4e", 0.4185, 0.5362, 0.6514]], "relaxed_in": "r²SCAN", "starting_structure": "a calculated one from the Alexandria database"}, "ground_state": {"method": "r²SCAN", "program": "dft", "energy_above_hull_meV_per_atom": 0, "magnetic_order": "ferromagnetic"}, "notes_on_the_results": {"notes": ["The plasma frequency is 2.57 eV at 9° from [10−1], 2.36 along b and 2.15 at 11° from [101], with a root mean square of 2.36.", "The resistivity times λ is 19.7 × 10⁻¹⁶ Ω m² at 10° from [10−1], 22.5 along b and 26.2 at 11° from [101], with a harmonic mean of 22.5.", "The mean plasma frequency is 1.82 eV for the majority spin and 1.51 eV for the minority spin, which add in squares. In these sums the two spins have 0.33 and 0.31 states per eV and atom, with root-mean-square velocities of 2.58 and 2.19 × 10⁵ m/s. With one relaxation time, the current's spin polarisation is 19%, in favour of the majority spin.", "The remaining notes are on the crystal's structure and ground state.", "DFT often gives a metal weak moments that the real one lacks, so this one's may not be real."]}, "run_times": {"this_property": ["r²SCAN single point with band energies, 9 runs (18 atoms, 320 k-points, spin-polarised): from 97 s (bands at 198 k-points) to 3.1 min (bands at 481 k-points) on 16 vCPUs (AMD EPYC), summing to 21 min.", "BoltzTraP2, band interpolation and Boltzmann transport, 4 runs (18 atoms, 17 bands): from 4 s (75 irreducible k-points) to 11 s (1,442 irreducible k-points) on 4 vCPUs (AMD EPYC), summing to 25 s.", "Together these used 5.7 vCPU-hours."]}}